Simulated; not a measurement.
{"formula": "RbMnP3O9", "space_group": "R3", "property": "relaxed structure and formation energy", "method": {"name": "r²SCAN+U (U = 1.7 eV on Mn)", "program": "dft", "known_error": "On oxides and halides with a U in our tests, it missed measured formation enthalpies by 0.03 eV per atom and volumes by 1% on average. Its competing phases and elements may have used any of our builds. Put on one zero, their energies agreed within 0.13 meV per atom in nine of ten, but about one magnetic run in fifty ended in another state."}, "notes": ["The hull is built from a list of measured and predicted phases of these elements, in the same method. Most of those were relaxed by a learned potential and then loosely by DFT, which in a few left the potential's cell as it was.", "The energies of the metals with a U, and of O₂, F₂ and Cl₂, each have a shift that is fitted to measured formation enthalpies.", "A label such as O1 counts that element's sites, in the structure's order.", "The formation energy is relative to bcc Rb, Mn's fitted energy, black P (measured enthalpies usually start from red P or else from white P, which lies higher) and O₂'s fitted energy.", "Our list of phases has no other structure of this formula, so none was compared.", "Its gap is called direct or indirect in the zone of the magnetic cell, which is twice as large as the crystal's primitive cell and folds its bands.", "In our tests on oxides of divalent Mn or Ni, the gap in r²SCAN with a U was mostly too narrow, by up to 1.8 eV.", "r²SCAN+U can choose the wrong magnetic order, or give one to a crystal that really has none."], "structure": {"cell": {"a": 10.541, "c": 7.136}, "sites": [["Rb", "3a", 0, 0, 0], ["Mn", "3a", 0, 0, 0.4943], ["P", "9b", 0.0993, 0.7573, 0.3574], ["O", "9b", 0.0454, 0.6935, 0.5648], ["O", "9b", 0.0773, 0.8839, 0.3213], ["O", "9b", 0.1932, 0.0865, 0.6697]], "relaxed_in": "r²SCAN+U (U = 1.7 eV on Mn)", "before_relaxation": {"source": "a calculated one from the Open Quantum Materials Database", "space_group": "R3", "cell": {"a": 10.257, "c": 6.953}, "sites": [["Rb", "3a", 0, 0, 0], ["Mn", "3a", 0, 0, 0.4939], ["P", "9b", 0.1068, 0.7631, 0.3639], ["O", "9b", 0.0554, 0.7085, 0.5823], ["O", "9b", 0.0776, 0.887, 0.3105], ["O", "9b", 0.192, 0.0709, 0.6775]]}}, "values": {"formation_energy_eV_per_atom": -2.48, "energy_above_hull_meV_per_atom": 0, "band_gap_eV": 4.33, "gap_is_direct": false, "least_direct_gap_eV": 4.36, "density_g_per_cm3": 2.74, "volume_Å3_per_atom": 16.35, "magnetic_order": "antiferromagnetic", "kind_of_order_is_decided_in_this_method": true, "net_moment_μB_per_formula_unit": 0.0, "dimensions_of_bonding": 3, "is_polar": true, "nearest_neighbours_Å": {"P–O": 1.49, "Mn–O": 2.16, "Rb–O": 2.9}, "neighbours": {"Rb": "9 O (3 at 2.90, 3 at 2.95 and 3 at 3.27 Å)", "Mn": "6 O (3 at 2.16 and 3 at 2.17 Å) [MnO₆ octahedron]", "P": "4 O (2 at 1.49, 1 at 1.61 and 1 at 1.62 Å)", "O1": "2 P at 1.61 and 1.62 Å (132° apart) and 1 Rb at 3.27 Å", "O2": "1 P at 1.49 Å, 1 Mn at 2.16 Å (P–O–Mn 133°) and 1 Rb at 2.90 Å", "O3": "1 P at 1.49 Å, 1 Mn at 2.17 Å (P–O–Mn 133°) and 1 Rb at 2.95 Å"}, "shortest_distances_of_other_pairs_Å": {"Rb–Mn": 3.53}, "lowest_mixture_of_other_formulas": [{"formula": "Rb2MnP4O12", "space_group": "P2_1/c", "share_of_atoms": 0.679, "formation_energy_eV_per_atom": -2.498, "structure_is_from": "the Materials Project"}, {"formula": "MnP2O6", "space_group": "C2/c", "share_of_atoms": 0.321, "formation_energy_eV_per_atom": -2.427}], "energy_above_that_mixture_meV_per_atom": -5}, "notes_on_the_results": {"notes": ["DFT reaches this structure both by itself and after a learned potential has taken the relaxation's first steps. No distortion of lower symmetry was looked for, except any that an order of spins or orbitals brings, so the crystal may be unstable against one.", "Through its 6 O, Mn shares corners with 6 P. Through its 4 O, P shares corners with 2 Mn and 2 P (P–O–P 132°). That count leaves out Rb.", "The relaxed crystal is itself among the listed phases, one from OQMD.", "Occupations of the d shells' natural orbitals, out of 1 for each spin, with U = 1.7 eV on Mn: Mn, majority 1.00 × 3, 0.99 × 2 and minority 0.08 × 2, 0.02 × 3."]}, "run_times": {"relaxation_and_ground_state": ["The learned potential PET-OMat, first guess at the structure, which DFT may not use (14 atoms): 8 s on 4 vCPUs (AMD EPYC).", "r²SCAN+U single point, 5 runs (spin-polarised): from 10 s (14 atoms, 3×3×3 k-mesh, light settings) to 20 s (28 atoms, 16 k-points, light settings) on 4 vCPUs (Intel Xeon), summing to 85 s.", "r²SCAN+U single point, 4 runs (spin-polarised): from 6 s (28 atoms, 16 k-points, light settings) to 22 s (14 atoms, 6×6×6 k-mesh) on 16 vCPUs, summing to 52 s.", "r²SCAN+U relaxation (14 atoms, 54 k-points, spin-polarised, 8 steps): 16 s on 16 vCPUs (Intel Xeon).", "r²SCAN+U relaxation (14 atoms, 3×3×3 k-mesh, spin-polarised, 7 steps): 35 s on 4 vCPUs (Intel Xeon).", "r²SCAN+U single point with band energies, 2 runs (28 atoms, 108 k-points, spin-polarised): 30 s (bands at 10 k-points) and 63 s (bands at 35 k-points) on 16 vCPUs (Intel Xeon).", "Together these used 51 vCPU-minutes."]}}